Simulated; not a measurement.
{"material": "amorphous Pr₁O₀.₉₁N₀.₃₉ on Si", "family": "amorphous insulators on silicon, germanium and other cubic channels", "design": {"channel": "Si", "host": "Pr", "guest": null, "share": 0.4, "nitrogen": 0.3}, "what": "one periodic stack of amorphous Pr₁O₀.₉₁N₀.₃₉ and Si(001), with two interfaces", "formula": "Pr46N22O52Si88", "method": "A stack is periodic, with two abrupt interfaces on Si(001), and has no native oxide, interlayer, hydrogen or fixed charge. The insulator has just enough extra anions to take the electrons of the faces' cut bonds. The insulator was melted and quenched between the faces by the learned potential PET-MAD, with every mass set to 25 u, under restraints that keep the channel whole, its back bonds free of anions, the anions apart and the film unpolarised. Then r²SCAN relaxed it for up to about eight steps at one k-point, with the channel's inner planes held, and lined up the two sides by the potentials at their atoms. The insulator's edges are medians over 6 cells of the glass alone, which PET-MAD quenched and r²SCAN relaxed. They are from PBE0 with 1/ε∞ of exact exchange, in one snapshot of PET-MAD's zero-point and 300 K vibrations. The channel's edges are HSE06's at r²SCAN's lattice, with the valence edge raised as spin–orbit coupling raises r²SCAN's. The code is our DFT code, but for the channel's lattice and spin–orbit shift and the glass's ε∞, which are VASP's.", "check_against_measurements": {"summary": "This method failed its check, against internal photoemission from one group on 12 channels and photoemission from seven groups on silicon. Between channels, a change in the insulator's conduction edge over the channel's valence edge was 0.68 eV off (root mean square), where 0.5 was allowed and predicting no change gives 0.70. A change of insulator was 0.69 eV off for electrons, against 0.64, and 0.87 for holes, against 0.92. Without silica, both were about twice as far off as predicting no change. Against internal photoemission, the conduction edges of insulators other than silica lay 0.5 eV too low on silicon, on average, and 0.5 eV too high on germanium. Barriers for holes were 0.7 eV too high on average, and Al₂O₃'s and HfO₂'s on silicon 0.9 to 2.3 eV too high. Nine of the alloy channels weren't compared, SiGe among them. The channel's gap, which the barrier for electrons subtracts, is unchecked, as are the density, the permittivity and the bonds.", "properties": {}}, "known_limit": "Where our DFT code holds a lanthanide's 4f shell in the core, it uses pslibrary's PAW files with an added f projector. That projector was set by agreement with VASP, so a repeat in VASP isn't wholly independent.", "caveats": ["The potential feels no long-range field, and it sets where the ions near the interface end up, and so the interface's dipole. Melting eight pairs again in r²SCAN moved their mean barriers by up to 0.7 eV, and the standard errors leave that out.", "A stack has a gap if r²SCAN gives it over 0.3 eV at its one k-point. The others are averaged in, and the mean is unsound if they are the majority.", "The learned potential treated Pr as La. DFT has Pr with its 4f shell in the core, so the edges leave out any 4f levels.", "By our own rule, a cell is partly crystallised if its cations' strongest Bragg peak is over half a perfect crystal's. Glassy ones have 0.15 to 0.4 of it, and some lie between.", "The hybrid's gaps of these glasses can miss those of real films by about 2 eV either way. Silica's is 9.9 eV against a measured 8.9 (Afanas'ev and Stesmans, 2000)."], "this_stack": {"electron_barrier_ev": 1.142, "hole_barrier_ev": 0.64, "r2scan_gap_at_one_k_point_ev": 0.015}, "mean_of_all_stacks": {"electron_barrier_ev": 0.699, "hole_barrier_ev": 1.082, "percent_with_a_gap": 60.0}, "partly_crystallised": false, "strongest_bragg_peak_of_the_cations": 0.286, "mean_atom_of_the_channel_faces": {"bonds_to_insulator_anions": 1.812, "bonds_to_insulator_cations": 0.0, "bonds_along_the_face": 0.125, "share_with_under_four_bonds": 0.062}, "largest_force_left_ev_angstrom": 0.312, "quench_ps": 13.8, "structure_from_learned_potential": {"lattice_angstrom": [[10.88, 0.0, 0.0], [0.0, 10.88, 0.0], [0.0, 0.0, 33.691]], "sites_fractional": [["Si", 0.0249, 0.0312, 0.4042], ["Si", 0.2451, 0.229, 0.3995], ["Si", 0.0041, 0.5072, 0.4036], ["Si", 0.1998, 0.7131, 0.4054], ["Si", 0.5026, 0.0032, 0.4004], ["Si", 0.8002, 0.3021, 0.4198], ["Si", 0.5373, 0.5157, 0.4085], ["Si", 0.7378, 0.7309, 0.406], ["Si", 0.1277, 0.3756, 0.3632], ["Si", 0.3795, 0.1212, 0.3596], ["Si", 0.1193, 0.8737, 0.3648], ["Si", 0.3742, 0.6207, 0.3695], ["Si", 0.6442, 0.3748, 0.3686], ["Si", 0.8766, 0.1425, 0.3688], ["Si", 0.6287, 0.871, 0.3648], ["Si", 0.8757, 0.6261, 0.3631], ["Si", 0.0001, 0.2523, 0.3234], ["Si", 0.2479, 0.9943, 0.3226], ["Si", 0.9977, 0.7524, 0.3227], ["Si", 0.255, 0.5007, 0.3242], ["Si", 0.5096, 0.2565, 0.3246], ["Si", 0.7545, 0.0065, 0.3259], ["Si", 0.4958, 0.748, 0.3251], ["Si", 0.7509, 0.5004, 0.3233], ["Si", 0.125, 0.125, 0.2826], ["Si", 0.375, 0.375, 0.2826], ["Si", 0.125, 0.625, 0.2826], ["Si", 0.375, 0.875, 0.2826], ["Si", 0.625, 0.125, 0.2826], ["Si", 0.875, 0.375, 0.2826], ["Si", 0.625, 0.625, 0.2826], ["Si", 0.875, 0.875, 0.2826], ["Si", 0.0, 0.0, 0.2422], ["Si", 0.25, 0.25, 0.2422], ["Si", 0.0, 0.5, 0.2422], ["Si", 0.25, 0.75, 0.2422], ["Si", 0.5, 0.0, 0.2422], ["Si", 0.75, 0.25, 0.2422], ["Si", 0.5, 0.5, 0.2422], ["Si", 0.75, 0.75, 0.2422], ["Si", 0.125, 0.375, 0.2018], ["Si", 0.375, 0.125, 0.2018], ["Si", 0.125, 0.875, 0.2018], ["Si", 0.375, 0.625, 0.2018], ["Si", 0.625, 0.375, 0.2018], ["Si", 0.875, 0.125, 0.2018], ["Si", 0.625, 0.875, 0.2018], ["Si", 0.875, 0.625, 0.2018], ["Si", 0.0, 0.25, 0.1615], ["Si", 0.25, 0.0, 0.1615], ["Si", 0.0, 0.75, 0.1615], ["Si", 0.25, 0.5, 0.1615], ["Si", 0.5, 0.25, 0.1615], ["Si", 0.75, 0.0, 0.1615], ["Si", 0.5, 0.75, 0.1615], ["Si", 0.75, 0.5, 0.1615], ["Si", 0.125, 0.125, 0.1211], ["Si", 0.375, 0.375, 0.1211], ["Si", 0.125, 0.625, 0.1211], ["Si", 0.375, 0.875, 0.1211], ["Si", 0.625, 0.125, 0.1211], ["Si", 0.875, 0.375, 0.1211], ["Si", 0.625, 0.625, 0.1211], ["Si", 0.875, 0.875, 0.1211], ["Si", 0.9998, 0.0031, 0.0809], ["Si", 0.2527, 0.2483, 0.0819], ["Si", 0.004, 0.5009, 0.0784], ["Si", 0.25, 0.7504, 0.079], ["Si", 0.5017, 0.0003, 0.0794], ["Si", 0.752, 0.2483, 0.08], ["Si", 0.4991, 0.5021, 0.0811], ["Si", 0.7561, 0.7462, 0.0806], ["Si", 0.1462, 0.3819, 0.0404], ["Si", 0.3737, 0.1274, 0.0396], ["Si", 0.1255, 0.8827, 0.0406], ["Si", 0.3798, 0.6257, 0.038], ["Si", 0.6222, 0.3739, 0.0415], ["Si", 0.8866, 0.135, 0.0389], ["Si", 0.6409, 0.8802, 0.0411], ["Si", 0.8825, 0.6301, 0.0367], ["Si", 0.0423, 0.2449, 0.9997], ["Si", 0.2277, 0.0243, 0.9963], ["Si", 0.9897, 0.7849, 0.995], ["Si", 0.306, 0.4568, 0.9957], ["Si", 0.46, 0.2914, 0.0027], ["Si", 0.7862, 0.9861, 0.9985], ["Si", 0.5375, 0.7341, 0.0023], ["Si", 0.7291, 0.5153, 0.0018], ["O", 0.9666, 0.9876, 0.446], ["Pr", 0.0348, 0.2337, 0.8435], ["O", 0.8523, 0.9324, 0.5216], ["Pr", 0.9956, 0.803, 0.4844], ["N", 0.4589, 0.2889, 0.8689], ["N", 0.5976, 0.6067, 0.8635], ["Pr", 0.4188, 0.8764, 0.6589], ["Pr", 0.6179, 0.159, 0.853], ["N", 0.2823, 0.9534, 0.955], ["Pr", 0.5008, 0.2339, 0.479], ["Pr", 0.4109, 0.5367, 0.6804], ["N", 0.8915, 0.8945, 0.9771], ["Pr", 0.8131, 0.491, 0.8377], ["Pr", 0.2641, 0.7588, 0.7495], ["N", 0.2891, 0.4819, 0.9463], ["O", 0.9791, 0.1006, 0.6051], ["O", 0.2377, 0.9412, 0.6187], ["Pr", 0.7018, 0.7824, 0.8776], ["Pr", 0.1619, 0.0891, 0.5661], ["Pr", 0.5623, 0.4474, 0.9075], ["N", 0.7323, 0.2554, 0.4627], ["O", 0.4859, 0.7164, 0.7098], ["O", 0.1547, 0.3391, 0.5985], ["Pr", 0.5457, 0.7063, 0.5701], ["O", 0.9983, 0.4405, 0.8738], ["Pr", 0.3166, 0.9326, 0.8462], ["O", 0.6376, 0.1056, 0.5232], ["N", 0.3128, 0.9502, 0.7188], ["O", 0.7912, 0.7942, 0.4456], ["Pr", 0.2866, 0.2733, 0.9104], ["O", 0.0612, 0.8225, 0.7206], ["Pr", 0.3904, 0.1974, 0.6818], ["O", 0.9773, 0.4414, 0.6948], ["Pr", 0.7747, 0.4587, 0.7272], ["O", 0.4619, 0.3088, 0.6231], ["O", 0.8991, 0.6234, 0.5189], ["O", 0.1623, 0.2648, 0.7819], ["O", 0.2491, 0.7511, 0.8804], ["O", 0.6441, 0.1286, 0.7869], ["O", 0.9866, 0.3331, 0.9647], ["O", 0.6394, 0.6237, 0.4217], ["O", 0.5349, 0.9748, 0.8846], ["O", 0.3609, 0.0931, 0.796], ["O", 0.7612, 0.4577, 0.9584], ["O", 0.0383, 0.6103, 0.7928], ["Pr", 0.3662, 0.317, 0.8028], ["Pr", 0.0138, 0.6543, 0.6741], ["Pr", 0.1121, 0.4455, 0.7508], ["N", 0.1509, 0.8984, 0.5288], ["Pr", 0.3263, 0.5869, 0.4766], ["N", 0.1267, 0.1322, 0.9778], ["Pr", 0.3327, 0.9187, 0.4911], ["O", 0.7054, 0.059, 0.9646], ["Pr", 0.3451, 0.3755, 0.5698], ["O", 0.9088, 0.3539, 0.7825], ["N", 0.5568, 0.0439, 0.6876], ["O", 0.9668, 0.0511, 0.7929], ["O", 0.2557, 0.7827, 0.4453], ["O", 0.1761, 0.1697, 0.684], ["O", 0.8296, 0.6558, 0.7174], ["O", 0.1629, 0.8741, 0.7995], ["Pr", 0.1006, 0.3129, 0.4717], ["Pr", 0.1724, 0.5752, 0.8466], ["O", 0.8626, 0.6555, 0.8875], ["O", 0.711, 0.1968, 0.6038], ["Pr", 0.0607, 0.9799, 0.9231], ["O", 0.9264, 0.1206, 0.8971], ["N", 0.3814, 0.7347, 0.5212], ["O", 0.3818, 0.3529, 0.7249], ["O", 0.0362, 0.2186, 0.5235], ["Pr", 0.944, 0.8041, 0.7804], ["O", 0.731, 0.6303, 0.604], ["Pr", 0.5325, 0.6376, 0.7987], ["O", 0.564, 0.4666, 0.5457], ["Pr", 0.7447, 0.4818, 0.4979], ["N", 0.1054, 0.6052, 0.4285], ["N", 0.5107, 0.0264, 0.4486], ["O", 0.5009, 0.7916, 0.9594], ["Pr", 0.8358, 0.1611, 0.7581], ["N", 0.0704, 0.7258, 0.9569], ["O", 0.2014, 0.4624, 0.5156], ["Pr", 0.7462, 0.0369, 0.6525], ["O", 0.4313, 0.8266, 0.7979], ["O", 0.7502, 0.7799, 0.812], ["O", 0.4888, 0.2491, 0.9564], ["O", 0.3158, 0.5462, 0.7957], ["N", 0.0447, 0.6536, 0.6011], ["Pr", 0.2836, 0.7195, 0.946], ["N", 0.9141, 0.4105, 0.4341], ["Pr", 0.8703, 0.7838, 0.5812], ["Pr", 0.6642, 0.414, 0.6064], ["Pr", 0.4954, 0.0091, 0.9496], ["O", 0.8264, 0.3843, 0.5533], ["O", 0.1802, 0.0973, 0.8767], ["Pr", 0.8432, 0.16, 0.5496], ["O", 0.5023, 0.4631, 0.453], ["Pr", 0.7423, 0.007, 0.4674], ["N", 0.5936, 0.8932, 0.6074], ["O", 0.2078, 0.592, 0.7045], ["O", 0.1367, 0.1315, 0.4181], ["O", 0.3014, 0.2822, 0.4412], ["N", 0.3657, 0.1785, 0.538], ["Pr", 0.6888, 0.7178, 0.6681], ["N", 0.9115, 0.1176, 0.694], ["O", 0.6404, 0.4984, 0.6734], ["N", 0.7277, 0.3311, 0.8803], ["O", 0.6675, 0.4855, 0.7822], ["N", 0.8742, 0.8392, 0.6485], ["N", 0.406, 0.6641, 0.6202], ["Pr", 0.0598, 0.9671, 0.6676], ["Pr", 0.0247, 0.269, 0.6539], ["Pr", 0.0226, 0.4819, 0.5608], ["O", 0.626, 0.6191, 0.9894], ["Pr", 0.9644, 0.5431, 0.9338], ["O", 0.2174, 0.3628, 0.8533], ["Pr", 0.8099, 0.24, 0.9376], ["Pr", 0.5304, 0.0913, 0.5806], ["Pr", 0.509, 0.9844, 0.7559], ["Pr", 0.2283, 0.7558, 0.5799], ["Pr", 0.1699, 0.0638, 0.7579]]}, "structure_after_r2scan": {"lattice_angstrom": [[10.88, 0.0, 0.0], [0.0, 10.88, 0.0], [0.0, 0.0, 33.691]], "sites_fractional": [["Si", 0.014, 0.0312, 0.405], ["Si", 0.2345, 0.2311, 0.4014], ["Si", 0.9981, 0.5067, 0.4031], ["Si", 0.1963, 0.7138, 0.4044], ["Si", 0.4903, 0.004, 0.402], ["Si", 0.7929, 0.3015, 0.4193], ["Si", 0.5283, 0.5187, 0.4077], ["Si", 0.7266, 0.7366, 0.4056], ["Si", 0.1229, 0.3765, 0.3628], ["Si", 0.3717, 0.1258, 0.3607], ["Si", 0.1145, 0.8762, 0.365], ["Si", 0.368, 0.6214, 0.3675], ["Si", 0.6388, 0.3774, 0.3681], ["Si", 0.8702, 0.1423, 0.3676], ["Si", 0.6203, 0.8747, 0.3639], ["Si", 0.8693, 0.6297, 0.3638], ["Si", 0.9982, 0.2506, 0.3232], ["Si", 0.2459, 0.9943, 0.323], ["Si", 0.9957, 0.7513, 0.3231], ["Si", 0.2523, 0.4981, 0.3235], ["Si", 0.5076, 0.2552, 0.3249], ["Si", 0.7516, 0.0052, 0.3255], ["Si", 0.4933, 0.7471, 0.3245], ["Si", 0.7499, 0.5008, 0.3234], ["Si", 0.125, 0.125, 0.2826], ["Si", 0.375, 0.375, 0.2826], ["Si", 0.125, 0.625, 0.2826], ["Si", 0.375, 0.875, 0.2826], ["Si", 0.625, 0.125, 0.2826], ["Si", 0.875, 0.375, 0.2826], ["Si", 0.625, 0.625, 0.2826], ["Si", 0.875, 0.875, 0.2826], ["Si", 0.0, 0.0, 0.2422], ["Si", 0.25, 0.25, 0.2422], ["Si", 0.0, 0.5, 0.2422], ["Si", 0.25, 0.75, 0.2422], ["Si", 0.5, 0.0, 0.2422], ["Si", 0.75, 0.25, 0.2422], ["Si", 0.5, 0.5, 0.2422], ["Si", 0.75, 0.75, 0.2422], ["Si", 0.125, 0.375, 0.2018], ["Si", 0.375, 0.125, 0.2018], ["Si", 0.125, 0.875, 0.2018], ["Si", 0.375, 0.625, 0.2018], ["Si", 0.625, 0.375, 0.2018], ["Si", 0.875, 0.125, 0.2018], ["Si", 0.625, 0.875, 0.2018], ["Si", 0.875, 0.625, 0.2018], ["Si", 0.0, 0.25, 0.1615], ["Si", 0.25, 0.0, 0.1615], ["Si", 0.0, 0.75, 0.1615], ["Si", 0.25, 0.5, 0.1615], ["Si", 0.5, 0.25, 0.1615], ["Si", 0.75, 0.0, 0.1615], ["Si", 0.5, 0.75, 0.1615], ["Si", 0.75, 0.5, 0.1615], ["Si", 0.125, 0.125, 0.1211], ["Si", 0.375, 0.375, 0.1211], ["Si", 0.125, 0.625, 0.1211], ["Si", 0.375, 0.875, 0.1211], ["Si", 0.625, 0.125, 0.1211], ["Si", 0.875, 0.375, 0.1211], ["Si", 0.625, 0.625, 0.1211], ["Si", 0.875, 0.875, 0.1211], ["Si", 0.9999, 0.0023, 0.0802], ["Si", 0.2507, 0.2476, 0.0813], ["Si", 0.0051, 0.4988, 0.0782], ["Si", 0.2506, 0.749, 0.0789], ["Si", 0.5028, 0.9975, 0.0794], ["Si", 0.7531, 0.2468, 0.08], ["Si", 0.4997, 0.5007, 0.0813], ["Si", 0.7561, 0.7457, 0.0804], ["Si", 0.1432, 0.3789, 0.0386], ["Si", 0.3696, 0.1197, 0.0403], ["Si", 0.124, 0.8781, 0.0401], ["Si", 0.3788, 0.6219, 0.0381], ["Si", 0.619, 0.3683, 0.0421], ["Si", 0.8857, 0.1338, 0.0377], ["Si", 0.6388, 0.8766, 0.0402], ["Si", 0.8812, 0.6264, 0.0371], ["Si", 0.0402, 0.2422, 0.9966], ["Si", 0.2262, 0.0179, 0.9952], ["Si", 0.9878, 0.7773, 0.9938], ["Si", 0.3102, 0.4515, 0.9958], ["Si", 0.4573, 0.2817, 0.0033], ["Si", 0.7846, 0.9818, 0.9979], ["Si", 0.535, 0.7282, 0.0014], ["Si", 0.7257, 0.5089, 0.003], ["O", 0.9498, 0.9883, 0.4456], ["Pr", 0.0211, 0.2585, 0.8462], ["O", 0.8292, 0.9324, 0.5243], ["Pr", 0.964, 0.8067, 0.4875], ["N", 0.4475, 0.2789, 0.8689], ["N", 0.5475, 0.5998, 0.8645], ["Pr", 0.3847, 0.8701, 0.6595], ["Pr", 0.6045, 0.1543, 0.8521], ["N", 0.2798, 0.9452, 0.9542], ["Pr", 0.4749, 0.239, 0.4874], ["Pr", 0.3883, 0.5183, 0.6777], ["N", 0.8944, 0.8926, 0.9778], ["Pr", 0.7888, 0.4907, 0.8363], ["Pr", 0.2416, 0.7467, 0.7489], ["N", 0.3071, 0.4753, 0.9458], ["O", 0.9505, 0.0891, 0.606], ["O", 0.196, 0.9257, 0.6207], ["Pr", 0.6652, 0.7673, 0.8757], ["Pr", 0.1349, 0.0781, 0.565], ["Pr", 0.5512, 0.4384, 0.9084], ["N", 0.7219, 0.2549, 0.4616], ["O", 0.4618, 0.7089, 0.7014], ["O", 0.1124, 0.3423, 0.5981], ["Pr", 0.5145, 0.6934, 0.5699], ["O", 0.9885, 0.4641, 0.8682], ["Pr", 0.3121, 0.9226, 0.8465], ["O", 0.6156, 0.1093, 0.5251], ["N", 0.2805, 0.9536, 0.7184], ["O", 0.7718, 0.8062, 0.445], ["Pr", 0.2807, 0.2623, 0.9116], ["O", 0.0423, 0.8082, 0.7163], ["Pr", 0.3424, 0.1827, 0.6821], ["O", 0.9641, 0.4375, 0.6941], ["Pr", 0.7615, 0.4416, 0.7265], ["O", 0.4244, 0.3, 0.6258], ["O", 0.8703, 0.6175, 0.5151], ["O", 0.139, 0.2519, 0.7858], ["O", 0.2349, 0.746, 0.8799], ["O", 0.6219, 0.121, 0.7849], ["O", 0.9869, 0.3251, 0.9598], ["O", 0.6316, 0.625, 0.4199], ["O", 0.5242, 0.966, 0.8829], ["O", 0.3456, 0.0839, 0.7966], ["O", 0.7586, 0.444, 0.9608], ["O", 0.0486, 0.6065, 0.784], ["Pr", 0.3437, 0.3053, 0.8058], ["Pr", 0.9973, 0.6436, 0.6736], ["Pr", 0.1133, 0.4295, 0.7462], ["N", 0.1332, 0.8909, 0.5277], ["Pr", 0.3064, 0.5763, 0.4757], ["N", 0.127, 0.1274, 0.9769], ["Pr", 0.3219, 0.9061, 0.4927], ["O", 0.7036, 0.0511, 0.9632], ["Pr", 0.3065, 0.3846, 0.5746], ["O", 0.8931, 0.3456, 0.7861], ["N", 0.5156, 0.0351, 0.6833], ["O", 0.9337, 0.9942, 0.7813], ["O", 0.265, 0.7757, 0.4427], ["O", 0.13, 0.1605, 0.6815], ["O", 0.8101, 0.644, 0.7179], ["O", 0.1537, 0.8585, 0.8011], ["Pr", 0.0826, 0.3049, 0.4742], ["Pr", 0.1644, 0.5776, 0.8426], ["O", 0.8143, 0.6374, 0.8927], ["O", 0.6826, 0.1949, 0.6068], ["Pr", 0.0622, 0.9799, 0.9214], ["O", 0.9289, 0.1229, 0.8961], ["N", 0.3624, 0.7199, 0.5204], ["O", 0.326, 0.3451, 0.7229], ["O", 0.0083, 0.2022, 0.5235], ["Pr", 0.917, 0.7789, 0.7743], ["O", 0.7029, 0.6231, 0.6023], ["Pr", 0.5139, 0.6202, 0.7979], ["O", 0.5322, 0.4205, 0.5381], ["Pr", 0.7175, 0.4655, 0.4976], ["N", 0.1005, 0.6066, 0.4261], ["N", 0.4966, 0.0252, 0.4501], ["O", 0.4959, 0.7825, 0.9582], ["Pr", 0.8192, 0.1519, 0.7625], ["N", 0.0642, 0.7102, 0.9563], ["O", 0.1695, 0.4616, 0.5155], ["Pr", 0.714, 0.0389, 0.6555], ["O", 0.4195, 0.8153, 0.7928], ["O", 0.7333, 0.7252, 0.8115], ["O", 0.4816, 0.2343, 0.9571], ["O", 0.3063, 0.5317, 0.7915], ["N", 0.0178, 0.6568, 0.5999], ["Pr", 0.279, 0.7089, 0.9439], ["N", 0.9109, 0.4048, 0.4321], ["Pr", 0.844, 0.782, 0.5841], ["Pr", 0.6274, 0.404, 0.6049], ["Pr", 0.4916, 0.9998, 0.9486], ["O", 0.7993, 0.3793, 0.5555], ["O", 0.1821, 0.0892, 0.8752], ["Pr", 0.8187, 0.1556, 0.5534], ["O", 0.4904, 0.4651, 0.4515], ["Pr", 0.7207, 0.017, 0.4693], ["N", 0.5204, 0.884, 0.6013], ["O", 0.1936, 0.5872, 0.7007], ["O", 0.1246, 0.1329, 0.4181], ["O", 0.286, 0.2839, 0.4437], ["N", 0.3343, 0.1724, 0.54], ["Pr", 0.667, 0.6996, 0.6689], ["N", 0.8555, 0.1404, 0.6948], ["O", 0.6235, 0.4799, 0.6728], ["N", 0.7218, 0.3233, 0.8793], ["O", 0.6446, 0.4632, 0.7806], ["N", 0.8323, 0.8419, 0.6499], ["N", 0.3717, 0.6012, 0.6113], ["Pr", 0.0301, 0.9656, 0.6682], ["Pr", 0.9831, 0.2661, 0.6518], ["Pr", 0.9898, 0.4866, 0.5589], ["O", 0.6261, 0.6143, 0.9893], ["Pr", 0.9458, 0.5386, 0.9322], ["O", 0.2061, 0.3647, 0.8566], ["Pr", 0.8029, 0.2316, 0.9366], ["Pr", 0.4984, 0.0936, 0.5828], ["Pr", 0.4811, 0.9823, 0.7544], ["Pr", 0.2048, 0.7496, 0.5794], ["Pr", 0.1473, 0.045, 0.7651]]}, "definitions": "The barrier for holes is the channel's valence edge less the insulator's, and that for electrons is the insulator's conduction edge less the channel's. By our own rule, the glass's valence edge passes over one filled level for every 20 anions, which in oxides usually puts it 0.2 to 0.7 eV under the highest, and with nitrogen can put it further. Its conduction edge passes over up to as many empty levels that are spread over fewer than ten atoms.", "run_times": ["r²SCAN and HSE06 on the channel's crystal in our DFT code (8 atoms): 26 s on 16 vCPUs (Intel Xeon).", "melt, quench and vibrations of the glass with PET-MAD, 6 runs (92 atoms): 752 to 1,828 s each on 4 vCPUs (AMD EPYC, Intel Xeon).", "r²SCAN relaxation of the glass in our DFT code, 6 runs (92 atoms): 438 to 1,367 s each on 16 vCPUs (AMD EPYC, Intel Xeon).", "levels of the glass in our DFT code, once with HSE06 and twice with dielectric-dependent PBE0, 6 runs (92 atoms): 256 to 872 s each on 16 vCPUs (AMD EPYC, Intel Xeon).", "melt and quench of the insulator on the channel with PET-MAD, 10 runs (208 atoms): 530 to 1,343 s each on 16 vCPUs (AMD EPYC, Intel Xeon).", "r²SCAN relaxation of the stack in our DFT code, 10 runs (208 atoms): 172 to 524 s each on 16 vCPUs (AMD EPYC, Intel Xeon)."]}